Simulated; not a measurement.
{"formula": "In2SnTe", "space_group": "I-42d", "property": "refractive index and optical absorption", "method": {"name": "r²SCAN+rVV10 by independent particles, moved to HSE06's gap, without excitons, local fields, phonons or spin–orbit coupling", "program": "dft"}, "notes": ["The remaining notes are on the crystal's structure and ground state.", "With spin–orbit coupling a gap in r²SCAN+rVV10 is usually too narrow, so it needn't be nearer the real one than the gap without."], "caution": "Some of these results are doubtful; see the notes after them.", "values": {"refractive_index_at_589_nm": null, "onset_of_direct_absorption_at_1_per_μm_eV": null}, "structure": {"cell": {"a": 6.566, "c": 13.314}, "sites": [["In", "8d", 0.2298, 0.25, 0.125], ["Sn", "4a", 0, 0, 0], ["Te", "4b", 0, 0, 0.5]], "relaxed_in": "r²SCAN+rVV10", "starting_structure": "a calculated one from the Alexandria database"}, "ground_state": {"method": "r²SCAN+rVV10", "program": "dft", "energy_above_hull_meV_per_atom": 21, "magnetic_order": "none"}, "notes_on_the_results": {"notes": ["The unshifted direct gap is under 0.15 eV. The dipoles grow as one over that gap, and a shift doesn't shrink them, so the absorption near the edge can be far too high. So none of the figures in these notes is given as a value.", "Optical spectrum by independent particles, in the DFT code with r²SCAN+rVV10, without excitons, local fields, phonons or spin–orbit coupling. Every transition is moved up by 0.22 eV, which makes the least direct gap 0.34 eV, as in HSE06. That is also its band gap.", "The transition across r²SCAN+rVV10's least direct gap, at Γ, is allowed: its Kane energy 2|p|²/m is 4.6 eV, as a mean over polarisations (0.00 across c and 14 along c). Another strong one lies only 0.03 eV higher, and isn't counted.", "Averaged over polarisations, absorption reaches 1 per μm (10⁴ cm⁻¹) at 0.46 eV, which is 0.12 eV above the band gap of 0.34 eV, and 10 per μm at 1.52 eV. At 589 nm (2.10 eV) it is 42 per μm.", "The polarisations' onsets lie close together: their spread, from where one reaches 1 per μm to where all do, is 0.04 eV.", "Up to 7 eV, the mean ε₂ has peaks of 16 at 1.9 eV and 17 at 3.8 eV.", "With the ions held, the mean permittivity is 14.86 in the static limit, for a long-wave index of 3.85 and a birefringence of 0.126. At 589 nm the mean refractive index is 3.74 (3.79 across c and 3.65 along c), with a birefringence of 0.138. That photon's energy lies above the direct gap, so the index there is the real part of a complex one, and can change fast with the wavelength. The mean index doesn't rise from 656 nm to 486, where it is 4.21 and 3.45, so it has no Abbe number.", "Sunlight (AM1.5G) offers 68.1 mA/cm² above the band gap of 0.34 eV, of which a film 500 nm thick on a mirror, with no reflection at its front, absorbs 64.2. With only the radiative loss of a perfect absorber with that gap, the film's efficiency would be 6.3%.", "The shift exceeds the gap that it corrects, so the strength of the absorption near the edge is uncertain.", "The remaining notes are on the crystal's structure and ground state.", "In r²SCAN+rVV10, a gap as narrow as this crystal's is often half the real one, or less."], "on_the_method": {"known_error": "Our tests don't cover a spectrum that fails its checks."}}, "run_times": {"this_property": ["HSE06 single point with band energies, 3 runs (8 atoms, 75 k-points): from 53 s (bands at 3 k-points) to 2.9 min (bands at 1 k-point) on 16 vCPUs (AMD EPYC), summing to 4.7 min.", "r²SCAN+rVV10 single point with independent-particle optics, 2 runs (8 atoms, 147 k-points): 53 s (1 k-point for the optics, 12 empty bands) and 5.7 min (50 empty bands) on 4 vCPUs.", "Together these used 1.7 vCPU-hours."]}}